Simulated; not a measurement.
{"formula": "Ag2HfF6", "space_group": "P2_1/c", "property": "effective masses", "method": {"name": "r²SCAN without spin–orbit coupling or phonons, as the bare bands' conductivity masses, averaged over each edge's carriers at 300 K", "program": "The DFT code and BoltzTraP2 26.3.1", "known_error": "We have no test on bands as narrow as its holes', whose masses depend strongly on the functional, and whose real carriers often hop as small polarons, while in our tests the electrons' masses of 12 semiconductors were 8% off HSE06's."}, "notes": ["A carrier's mass is the harmonic mean over directions.", "The distance to the next band is the least at one k-point, among the states within 0.1 eV of the edge.", "Values are capped at 50 mₑ. A heavier mass is only rough, and the interpolation's noise can make it far too light.", "Coordinates of k are in the reciprocal axes of the conventional cell.", "The remaining notes are on the crystal's structure and ground state.", "r²SCAN puts Cu's and Ag's filled d levels too high, so such a compound's gap is typically 1 to 2 eV too narrow, and can close."], "caution": "The crystal's structure or ground state is in some doubt; see the notes after the results.", "values": {"electron_mass_mₑ": 0.59, "electron_masses_by_direction_mₑ": {"at 6° from the normal to the bc plane": 0.56, "along b": 0.6, "at 6° from c": 0.63}, "electron_density_of_states_mass_mₑ": 0.59, "effective_density_of_conduction_states_at_300_K_per_cm3": 1.1e+19, "conduction_bottom_at": "Γ", "distance_to_the_next_conduction_band_eV": 1.69, "hole_mass_mₑ": 14, "hole_masses_by_direction_mₑ": {"along b": 5.8, "at 11° from a": 34, "at 11° from the normal to the ab plane": "over 50"}, "hole_density_of_states_mass_mₑ": 17, "effective_density_of_valence_states_at_300_K_per_cm3": 1.8e+21, "valence_top_at": "near k = (0.33, 0, −0.33)", "distance_to_the_next_valence_band_eV": 0.0}, "structure": {"cell": {"a": 5.906, "b": 6.04, "c": 9.675, "beta": 118.43}, "sites": [["Ag", "4e", 0.322, 0.0718, 0.7688], ["Hf", "2a", 0, 0, 0], ["F", "4e", 0.0385, 0.1036, 0.2067], ["F", "4e", 0.2427, 0.7478, 0.1069], ["F", "4e", 0.3122, 0.1788, 0.04]], "relaxed_in": "r²SCAN", "starting_structure": "a calculated one from the Open Quantum Materials Database"}, "ground_state": {"method": "r²SCAN", "program": "dft", "energy_above_hull_meV_per_atom": 74, "magnetic_order": "none"}, "notes_on_the_results": {"notes": ["Holes, whose edge lies at a point near k = (0.33, 0, −0.33): 5.78 mₑ along b, 33.6 at 11° from a and 84 at 11° from the normal to the ab plane, with a harmonic mean of 14.0. Their density-of-states mass, with all bands and valleys, is 17.1 mₑ. At the edge's own wavevector, the next band lies 0.04 eV lower. Among the states within 0.1 eV of the edge, that vertical distance falls to zero.", "The remaining notes are on the crystal's structure and ground state.", "The crystal's relaxation moved far from the starting structure.", "The crystal lies 74 meV per atom above another structure of this formula, one built by analogy with a form of K₂HfF₆, in space group C2/c."]}, "run_times": {"this_property": ["r²SCAN single point with band energies, 5 runs (18 atoms, 36 k-points): from 7 s (bands at 55 k-points) to 28 s (bands at 320 k-points) on 16 vCPUs, summing to 92 s.", "r²SCAN single point with band energies (18 atoms, 36 k-points, bands at 1 k-point): 13 s on 4 vCPUs (Intel Xeon).", "BoltzTraP2, band interpolation and Boltzmann transport (18 atoms, 11 bands, 458 irreducible k-points): 9 s on 4 vCPUs (Intel Xeon).", "Together these used 26 vCPU-minutes."]}}